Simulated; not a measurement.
{"material": "amorphous Si₅₅P₃₀K₁₅ oxide", "nominal_atomic_percent": {"K": 5.13, "O": 65.81, "P": 10.26, "Si": 18.8}, "how_its_cells_were_made": "The learned potential PET-MAD-S 1.6 cooled 6 melts of about 102 atoms (starting temperature 3800 to 4400 K) at 84 to 98 K/ps, with its pressure corrected to DFT's, to 45% of their starting temperature, and then to 300 K in a few ps. VASP, in r²SCAN+rVV10 without spin, then relaxed each glass's atoms and volume at 0 K. Springs kept the hot anions from pairing. So fast a quench leaves more disorder than a real glass has, and the composition may really crystallise or unmix.", "cell": "Number 6 of 6. One cell's values scatter about the glass's.", "atoms_in_the_cell": {"K": 5, "O": 68, "P": 11, "Si": 19}, "structure": {"method": "A learned potential's quench, last relaxed in r²SCAN+rVV10 by our DFT code.", "cubic_cell_side_angstrom": 11.55, "positions_angstrom": {"K": [[0.19, 3.2, 8.29], [1.22, 7.18, 7.38], [6.19, 1.43, 4.79], [8.91, 11.19, 3.28], [9.0, 0.59, 8.52]], "O": [[0.06, 10.01, 0.05], [5.97, 1.64, 11.07], [1.32, 2.03, 3.09], [1.79, 3.07, 5.46], [10.9, 5.85, 2.27], [8.8, 1.98, 4.46], [0.07, 3.57, 1.33], [4.4, 7.49, 3.55], [7.96, 10.66, 6.51], [3.93, 6.89, 1.04], [2.47, 2.56, 0.81], [3.6, 2.47, 10.16], [4.29, 11.54, 9.97], [3.93, 2.91, 6.7], [10.81, 6.37, 4.85], [5.43, 1.82, 8.42], [8.61, 5.6, 5.74], [3.72, 7.82, 6.26], [1.08, 10.26, 6.99], [1.77, 9.45, 4.69], [8.53, 6.6, 0.82], [8.4, 6.44, 9.72], [6.36, 10.65, 3.32], [1.41, 5.84, 0.75], [3.0, 4.86, 2.54], [8.06, 8.17, 6.02], [3.6, 4.56, 11.5], [10.32, 7.88, 10.87], [5.48, 7.22, 9.58], [3.66, 10.37, 6.35], [2.28, 4.85, 7.12], [9.63, 2.43, 6.87], [10.73, 5.37, 7.13], [4.23, 2.77, 3.43], [7.26, 8.39, 10.62], [6.26, 6.49, 5.19], [6.79, 10.89, 11.33], [8.12, 9.16, 1.37], [11.16, 9.57, 9.01], [2.39, 8.51, 2.24], [2.07, 10.33, 9.34], [5.05, 4.33, 8.58], [11.18, 1.64, 5.05], [1.45, 3.76, 10.37], [10.49, 5.35, 11.24], [0.86, 10.6, 2.46], [2.5, 10.91, 0.32], [6.42, 3.27, 6.61], [7.61, 1.13, 1.4], [4.9, 9.34, 1.71], [5.86, 9.28, 6.27], [9.14, 7.58, 3.2], [3.57, 4.73, 4.94], [7.38, 8.94, 8.3], [4.01, 9.05, 10.64], [0.15, 0.63, 8.7], [9.19, 10.24, 10.7], [5.36, 5.03, 3.26], [4.5, 9.1, 8.31], [3.79, 10.92, 3.33], [0.05, 8.24, 3.24], [1.98, 0.5, 5.22], [6.71, 7.15, 2.58], [6.99, 6.55, 7.75], [2.96, 7.21, 9.28], [5.17, 0.26, 1.41], [10.31, 3.97, 4.98], [0.4, 0.97, 0.85]], "P": [[4.36, 9.03, 6.74], [5.05, 10.68, 2.61], [6.48, 0.63, 0.62], [9.83, 2.43, 5.4], [4.17, 8.0, 9.47], [4.06, 4.22, 3.51], [2.7, 3.36, 11.02], [10.14, 5.31, 5.8], [7.38, 9.35, 6.8], [5.35, 3.26, 7.62], [2.89, 3.93, 6.16]], "Si": [[7.14, 7.44, 9.2], [7.45, 6.62, 6.25], [2.11, 10.56, 5.79], [7.83, 9.64, 11.38], [11.5, 5.13, 0.94], [5.72, 6.58, 3.7], [0.7, 10.74, 8.52], [4.84, 1.48, 9.88], [0.98, 11.01, 0.89], [1.2, 1.78, 4.66], [10.59, 9.42, 10.51], [3.93, 8.11, 2.13], [3.18, 10.48, 10.46], [1.31, 9.23, 3.18], [9.39, 6.55, 10.99], [2.97, 5.6, 1.05], [8.11, 7.63, 1.96], [1.02, 2.3, 1.54], [10.63, 6.99, 3.35]]}}, "density": {"method": "The volume that VASP's r²SCAN+rVV10 gave after the learned potential's quench.", "known_error": "It was 4% from the measured density (root mean square) in 45 oxide glasses and dense films.", "g_per_cm3": 2.33}, "thermal_conductivity": {"method": "Calculated by the harmonic theory of Allen and Feldman, in r²SCAN+rVV10 without spin, by our plane-wave PAW DFT code. That relaxed the cell's atoms again at its volume, to 0.003 eV/Å, and found its force constants by perturbation theory, at 500 eV and Γ. They were interpolated to 4×4×4 wavevectors, with the long-ranged forces of the Born charges. A mode's diffusivity sums its couplings to the others by the heat flux, and we gave that sum's delta function a Gaussian's standard deviation of 1.4 meV, which is four spacings of the lower half of the modes. The modes have Bose–Einstein statistics, and the structure is frozen at every temperature. Anharmonicity, the long free paths of sound waves, any electrons' heat and a film's interfaces are left out.", "known_error": "It usually reads low, and it failed its check on films. For about 55 bulk oxide glasses at room temperature, it gave a median 0.8 of the measured value, and 0.65 to 1.1 for eight in ten. About a quarter of those were measured as diffusivities, which we multiplied by our own heat capacities. For 19 oxide and nitride films the median was 0.8 too, but that range was 0.5 to 1.6, and it predicted the changes between one laboratory's films no better than assuming none. In–Zn and In–Ga–Zn oxides read 0.45 to 0.75, and no oxide of Hf or Zr could be checked. Other temperatures are nearly unchecked, and the cold values can be much lower still, as Si₃N₄'s was at 100 K.", "at_300_k_w_per_m_k": 0.689, "along_x_y_and_z_at_300_k_w_per_m_k": [0.73, 0.641, 0.695], "by_temperature_w_per_m_k": {"100 K": 0.358, "150 K": 0.484, "200 K": 0.573, "250 K": 0.639, "300 K": 0.689, "400 K": 0.759, "500 K": 0.803, "600 K": 0.832}}, "dielectric_response": {"method": "Perturbation theory in r²SCAN+rVV10 by our DFT code, on a shifted 2×2×2 mesh, with the ions' part from the harmonic modes at Γ. One soft mode can dominate that part in a cell.", "known_error": "These weren't themselves checked against measurements. In 356 oxide cells both constants were a median 2% above those of a method in VASP, whose static constant erred by about 25% against measured oxides. That one was 1.6 to 1.8 times too high for five of nine films with much La or Zr, and only 0.4 to 0.6 of the four highest measured constants, those of Nb₂O₅, SrTa₂O₆, LaLuO₃ and a bismuth borate.", "electronic_dielectric_constant": 2.19, "static_dielectric_constant": 4.54, "mean_born_charges_e": {"K": 1.2, "O": -1.54, "P": 3.3, "Si": 3.29}}, "run_times": ["r²SCAN+rVV10 relaxation, perturbation theory with a field and Allen–Feldman sums in our DFT code (103 atoms): 519 s on 16 vCPUs (AMD EPYC)."]}